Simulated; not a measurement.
{"formula": "Pd5AuBi4", "space_group": "I4", "property": "Mössbauer parameters", "of": {"nucleus": "197Au"}, "method": {"name": "r²SCAN", "program": "dft", "known_error": "Those of linear gold(I) were 11 to 38% too small, and those of square-planar gold(III) up to 1.9 mm/s off, most of all where the measured one is near zero."}, "notes": ["Spin–orbit coupling is left out, which can move the gradients at and beside Au and Bi. In our tests it moved some heavy elements' by next to nothing, and Bi's in Bi₂Se₃ by over half.", "The line was fitted to shifts from −1.47 to +2.45 mm/s, so one outside that range may be further off."], "values": {"sites": {"Au": {"isomer_shift_mm_per_s": null, "quadrupole_splitting_mm_per_s": -1.95, "Vzz_1e21_V_per_m2": -18.4, "asymmetry": 0, "Vzz_axis": "along c (towards a neighbouring Pd)"}}}, "structure": {"cell": {"a": 8.548, "c": 5.729}, "sites": [["Pd", "2a", 0, 0, 0], ["Pd", "8c", 0.0924, 0.2564, 0.7342], ["Au", "2a", 0, 0, 0.4862], ["Bi", "8c", 0.0717, 0.304, 0.2257]], "relaxed_in": "r²SCAN", "starting_structure": "a calculated one from the Alexandria database"}, "ground_state": {"method": "r²SCAN", "program": "dft", "energy_above_hull_meV_per_atom": 98, "magnetic_order": "none"}, "notes_on_the_results": {"notes": ["The parameters are for atoms at rest. Velocities are for the γ ray of 77.3 keV. The splitting has the sign of eQVzz, for the ground level's tabulated quadrupole moment Q of +547 mb (Stone, IAEA, INDC(NDS)-0833, 2021).", "At Au the isomer shift comes out as +2.58 mm/s.", "By Löwdin's projections in the DFT code, Au's d orbitals hold 9.69 electrons, and dxy + dx²−y² − (dxz + dyz)/2 − dz² is 0.00, with z along the axis of Vzz. These counts move charge from anions to cations, so they compare only between sites with like neighbours, and to about 0.03 electron. A positive imbalance makes Vzz more positive, but uneven p orbitals, which aren't counted, often outweigh it.", "The isomer shift is against a source in Pt, from the density at the nucleus by a straight line that is fitted to the measured shifts of 12 sites. It misses those by nearly a fifth of their range, so the shift isn't given as a value."]}, "run_times": {"this_property": ["r²SCAN single point with electric field gradients (10 atoms, 2,048 k-points): 35 s on 16 vCPUs (Intel Xeon).", "r²SCAN single point with electric field gradients on a coarser k-mesh as a check (10 atoms, 1,215 k-points): 3.4 min on 4 vCPUs (Intel Xeon).", "r²SCAN single point (10 atoms, 384 k-points): 56 s on 4 vCPUs (Intel Xeon).", "Together these used 27 vCPU-minutes."]}}